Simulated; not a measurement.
{"title": "Diffusion of Sc through NbB₂, by Nb vacancies", "series": ["Guests in NbB₂, on the Nb site", "Sc in conducting borides, oxides and phosphides, on a metal's site"], "method": "Plane-wave PAW DFT in our DFT code, in a neutral periodic cell of the ideal crystal, of fixed size, at 0 K, with no zero-point energy or spin–orbit coupling. The learned potential PET-OMat-S 1.0 proposed starting structures, and gives none of the values. r²SCAN relaxed them with quicker settings: a 2×2×2 k-mesh, a smearing of 0.2 eV, coarser grids, larger cores for a host's late metals, and plane waves that fade out around 390 eV. r²SCAN's energies are single points at those structures, on a 6×6×5 mesh (interpolated from a coarser one) with that cutoff at 390 eV and a search for lower electronic and magnetic states, and are extrapolated from a smearing of 0.1 eV to none. PBEsol, RPBE and optB86b-vdW gave single points on the coarse mesh, with spin only where r²SCAN has moments and with those structures stretched to each one's own lattice, and take r²SCAN's correction for the mesh.", "search": "The potential found 9 forms and tried 56 paths between them. r²SCAN then made 10 relaxations, screened the saddles that could matter by single points, and made 5 climbing-image elastic bands, from bent starts. No saddle's vibrations were calculated. The search allows one vacancy, within 5.6 Å of the guest, and at most one host atom on a wrong site, so it leaves out clusters of vacancies. This is diffusion through the perfect lattice, while in a real film grain boundaries are often much faster.", "definitions": "The migration barrier is the highest saddle of the lowest path found on which the guest can travel without end, over the defect's lowest form. The pair has to travel as a whole, so the vacancy must also get round the guest, or leave it and come back. A binding energy is positive where the two attract. The activation energies are the highest saddle over the lone guest on its site, with and without the cost of making the vacancy, and hold at low temperature while few guests are paired. But where a vacancy costs less than the binding energy, most guests on these sites are paired in equilibrium, so the one with equilibrium vacancies counts from the pair, and equals the migration barrier. Clusters aren't allowed for. A guest that prefers another sort of site has to pay that difference too. A removed host atom joins its own pure element (body-centred cubic Nb; α-rhombohedral B), so energies for different sites aren't for one equilibrium. A relaxation volume is by how much the defect would swell the crystal at a fixed shape (which the bulk modulus also assumes), and directions are on the conventional cell's three axes.", "known_errors": "Against measurements, the main method's activation energies with equilibrium vacancies, taken at a pure element's chemical potential or midway between the two and not at these records' narrower limits, were 51% off on average (2.25 eV, and at worst 101% too high, for Mo in MoSi₂) for 10 cases in TiC, ZrC, NbC, NiAl, MoSi₂, TiSi₂, CoSi₂ and TiN, and 9 were too high. That misses our mark for the values. The other functionals erred alike. The cell's size and the search's limits explain a part. The rest, which wasn't tested, is probably that real samples are off stoichiometry, and diffuse by clusters of defects or along boundaries. So diffusion in a real film may be many decades faster. The barrier wasn't checked apart from the other terms. In tests, a final mesh 1.6 times as dense moved 9 barriers by 0.01 eV on average (0.4% of their size, and 0.03 eV at most), and 21 vacancies' formation energies by 0.03 eV on average (1.4% of their size, and 0.13 eV at most). Cells of twice the size moved 14 barriers by 0.09 eV on average (3.0% of their size, and 0.39 eV at most), and 12 vacancies' formation energies by 0.07 eV on average (2.3% of their size, and 0.29 eV at most). VASP in our DFT code's place moved 7 barriers by 0.01 eV on average (0.3% of their size, and 0.02 eV at most), and 4 vacancies' formation energies by 0.01 eV on average (0.3% of their size, and 0.02 eV at most). The search can miss a lower path or form. Of 53 routes that a test searched again, twice as hard and with other potentials, 4 ended with a saddle or a resting form over 0.1 eV lower, and 2 with one that much higher, by up to 23% of the barrier. Binding energies are less sure in proportion. The denser mesh moved 7 of them by 0.03 eV on average (9% of their size, and 0.06 eV at most), and the larger cells moved 10 by 0.04 eV (10%, and 0.14 eV at most).", "host": {"name": "NbB₂", "structure": "AlB₂ type", "space_group": "P6/mmm (191)", "r²SCAN lattice constants, Å": [3.102, 3.102, 3.324], "r²SCAN bulk modulus, GPa": 297, "supercell": "192 sites, at least 12.41 Å from their images", "formation energy, eV per atom": {"r²SCAN": -0.75, "PBEsol": -0.79, "RPBE": -0.71, "optB86b-vdW": -0.74}, "r²SCAN mean Bader charges, e": {"Nb": 1.42, "B": -0.71}}, "values": {"migration barrier, eV": {"r²SCAN": 6.15, "PBEsol": 6.47, "RPBE": 6.01, "optB86b-vdW": 6.13}, "vacancy's formation energy, eV": {"against pure Nb": {"r²SCAN": 1.35, "PBEsol": 1.87, "RPBE": 1.36, "optB86b-vdW": 1.57}}, "binding energy of the lowest pair, eV": {"r²SCAN": 0.02, "PBEsol": 0.02, "RPBE": 0.02, "optB86b-vdW": 0.02}, "activation energy at a fixed concentration of vacancies, eV": {"r²SCAN": 6.13, "PBEsol": 6.45, "RPBE": 6.0, "optB86b-vdW": 6.12}, "r²SCAN binding energy of a pair 5.37 Å apart, eV": 0.02, "the path's highest hop that moves the guest": {"in which": "the guest moves 3.06 Å", "its top over the lowest pair, eV": {"r²SCAN": 5.31, "PBEsol": 5.46, "RPBE": 5.09, "optB86b-vdW": 5.25}}, "directions": "That barrier is for travel within the (0 0 1) plane or any equivalent. A vacancy that goes further than 5.6 Å from the guest wasn't tried, and might open more directions at that barrier.", "migration barrier in all three dimensions (an upper bound), eV": {"r²SCAN": 8.8, "PBEsol": 8.9, "RPBE": 8.36, "optB86b-vdW": 8.7}, "agreement": "r²SCAN, PBEsol, RPBE and optB86b-vdW put the migration barrier from 6.01 to 6.47 eV, a spread of 7% of r²SCAN's value."}, "rates": {"about": "Each is log₁₀ of a rate in s⁻¹, as ν exp(−E/kT) with that functional's energy. ν is 5.8 THz, the frequency in a sine-shaped well of the limiting hop's r²SCAN height, length and mass. That leaves out the entropy and the number of equivalent hops, which can add two or more decades, and an error of 0.1 eV is 0.75 decades at 400 °C.", "one pair's passages over the highest saddle": {"100 °C": {"r²SCAN": -70.4, "PBEsol": -74.6, "RPBE": -68.5, "optB86b-vdW": -70.1}, "400 °C": {"r²SCAN": -33.3, "PBEsol": -35.7, "RPBE": -32.3, "optB86b-vdW": -33.1}, "800 °C": {"r²SCAN": -16.1, "PBEsol": -17.6, "RPBE": -15.5, "optB86b-vdW": -16.0}}}, "the lowest form, in r²SCAN": {"form": "The guest is on a site of Nb, 0.0 Å from its centre. Empty site: Nb (5.4 Å from the guest).", "guest's nearest atoms' distances, Å": {"B": [2.44, 2.44, 2.44, 2.44, 2.44, 2.44, 2.44, 2.44, 2.44, 2.44, 2.45, 2.45], "Nb": [3.11, 3.11, 3.11, 3.11, 3.11, 3.11]}, "guest's Bader charge, e": 1.53, "guest's Bader volume, Å³": 8.6, "guest's moment, μB": 0.0, "relaxation volume, Å³": -3.6, "atoms around the guest (x y z from it, Å)": "B 1.55 -0.89 1.67; B 1.55 -0.89 -1.67; B -1.55 -0.89 -1.67; B -1.55 -0.89 1.67; B 1.55 0.90 -1.66; B -1.55 0.90 1.66; B 1.55 0.90 1.66; B -1.55 0.90 -1.66; B 0.00 1.79 1.66; B 0.00 1.79 -1.66; B 0.00 -1.80 1.66; B 0.00 -1.80 -1.66; Nb -3.11 0.00 0.00; Nb 3.11 0.00 0.00; Nb -1.55 -2.70 0.00; Nb 1.55 -2.70 0.00; Nb 1.56 2.70 0.00; Nb -1.56 2.70 0.00; Nb 0.00 0.00 3.34; Nb 0.00 0.00 -3.34"}, "the highest saddle, in r²SCAN": {"on a hop in which": "an atom of Nb moves 3.07 Å", "that atom's nearest atoms' distances, Å": {"B": [2.12, 2.12, 2.17, 2.17, 2.76, 2.76], "Nb": [2.68]}, "guest's nearest atoms' distances, Å": {"B": [2.42, 2.42, 2.43, 2.43, 2.45, 2.45, 2.45, 2.45, 2.47, 2.47, 2.47, 2.47], "Nb": [3.08, 3.09, 3.14, 3.14]}, "guest's Bader charge, e": 1.55, "guest's Bader volume, Å³": 8.7, "guest's moment, μB": 0.0, "relaxation volume, Å³": 3.8, "atoms around the guest (x y z from it, Å)": "B 1.54 -0.88 1.66; B 1.54 -0.88 -1.66; B 0.02 -1.79 1.65; B 0.02 -1.79 -1.65; B 1.53 0.93 1.67; B 1.53 0.93 -1.67; B -1.56 -0.86 1.68; B -1.56 -0.86 -1.68; B -1.56 0.93 1.67; B -1.56 0.93 -1.67; B -0.01 1.83 1.66; B -0.01 1.83 -1.66; Nb -1.67 -2.59 0.00; Nb 3.09 0.05 0.00; Nb 1.54 2.73 0.00; Nb -3.14 0.07 0.00; Nb -1.57 2.74 0.00; Nb -0.01 0.06 3.36; Nb -0.01 0.06 -3.36"}, "path": {"about": "Energies here are r²SCAN's with the quicker settings, over form A, which is the lowest with the final ones. These hops can be repeated without end, and each round advances the guest by 1.55 Å along [1 0 0] on average.", "forms": {"A": {"energy, eV": 0.0, "form": "The guest is on a site of Nb, 0.0 Å from its centre. Empty site: Nb (5.4 Å from the guest)."}, "B": {"energy, eV": 0.31, "form": "The guest is on a site of Nb, 0.02 Å from its centre. Empty site: Nb (3.1 Å from the guest)."}}, "hops": [{"from": "A", "to": "B", "in which": "an atom of Nb moves 3.07 Å", "top, eV": 6.15}, {"from": "B", "to": "B", "in which": "the guest moves 3.06 Å", "top, eV": 5.28}, {"from": "B", "to": "A", "in which": "an atom of Nb moves 3.07 Å", "top, eV": 6.15}]}, "notes_on_the_results": {"doubts": ["In r²SCAN this ideal crystal would gain by forming vacancies at any chemical potentials, so a real one probably differs from it, and nothing is given for an equilibrium."]}, "run_times": ["r²SCAN relaxation of the perfect supercell, in our DFT code (192 atoms): 84 s on 16 vCPUs (AMD EPYC).", "r²SCAN single points at the full cutoff, on the fine mesh with a search for lower electronic states, and on the coarse mesh, in our DFT code, 2 runs (191 to 192 atoms): 730 to 821 s each on 16 vCPUs (AMD EPYC).", "single points in PBEsol, RPBE, optB86b-vdW, in our DFT code, 2 runs (191 to 192 atoms): 158 to 238 s each on 8 vCPUs (AMD EPYC).", "relaxations of a reference crystal or molecule in each functional, in our DFT code, 8 runs (1 to 36 atoms): 5 to 49 s each on 8 vCPUs (AMD EPYC).", "a search for forms and paths with the learned potential PET-OMat-S 1.0, which only proposes structures (191 atoms): 2,150 s on 8 vCPUs (AMD EPYC).", "a stretch of the search for the lowest path, which is many r²SCAN relaxations and elastic bands, in our DFT code (191 atoms): 143 s on one H100.", "r²SCAN single points at the full cutoff, on the fine mesh with a search for lower electronic states, and on the coarse mesh, in our DFT code, 8 runs (191 to 192 atoms): 32 to 64 s each on one H100.", "single points in PBEsol, RPBE, optB86b-vdW, in our DFT code, 2 runs (191 to 192 atoms): 14 to 88 s each on one H100.", "a search for single sites' forms with the learned potential PET-OMat-S 1.0, which only proposes structures, 2 runs (191 to 192 atoms): 64 to 722 s each on 4 vCPUs (AMD EPYC, Intel Xeon).", "r²SCAN relaxations of one site, in our DFT code, 2 runs (191 to 192 atoms): 99 to 161 s each on 8 vCPUs (AMD EPYC, AMD EPYC 9755)."]}